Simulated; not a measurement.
{"formula": "SiO2", "space_group": "Imma", "property": "effective masses", "method": {"name": "r²SCAN without spin–orbit coupling or phonons, as the bare bands' conductivity masses, averaged over each edge's carriers at 300 K", "program": "The DFT code and BoltzTraP2 26.3.1", "known_error": "We have no test on bands as narrow as its holes', whose masses depend strongly on the functional, and whose real carriers often hop as small polarons, while in our tests the electrons' masses of 12 semiconductors were 8% off HSE06's."}, "notes": ["A carrier's mass is the harmonic mean over directions.", "The distance to the next band is the least at one k-point, among the states within 0.1 eV of the edge.", "The remaining notes are on the crystal's structure and ground state.", "The gap in r²SCAN is typically 20 to 30% too narrow, by our tests."], "caution": "The crystal's structure or ground state is in some doubt; see the notes after the results.", "structure": {"cell": {"a": 5.249, "b": 13.999, "c": 25.947}, "sites": [["Si", "4e", 0, 0.25, 0.0257], ["Si", "4e", 0, 0.25, 0.5446], ["Si", "8h", 0, 0.0398, 0.0588], ["Si", "8h", 0, 0.0537, 0.6062], ["Si", "8h", 0, 0.1399, 0.716], ["O", "4a", 0, 0, 0], ["O", "4e", 0, 0.25, 0.6963], ["O", "8g", 0.25, 0.6198, 0.25], ["O", "8h", 0, 0.0678, 0.6677], ["O", "8h", 0, 0.155, 0.0605], ["O", "8h", 0, 0.1573, 0.5803], ["O", "8i", 0.2497, 0.25, 0.9903], ["O", "16j", 0.25, 0.0037, 0.0886]], "relaxed_in": "r²SCAN", "starting_structure": "a calculated one from the Materials Project"}, "values": {"electron_mass_mₑ": 0.69, "electron_masses_by_direction_mₑ": {"along a": 0.6, "along b": 0.75, "along c": 0.76}, "electron_density_of_states_mass_mₑ": 0.68, "effective_density_of_conduction_states_at_300_K_per_cm3": 1.4e+19, "conduction_bottom_at": "Γ", "distance_to_the_next_conduction_band_eV": 0.59, "hole_mass_mₑ": 3.0, "hole_masses_by_direction_mₑ": {"along a": 1.2, "along b": 6.8, "along c": 23}, "hole_density_of_states_mass_mₑ": 4.6, "effective_density_of_valence_states_at_300_K_per_cm3": 2.5e+20, "valence_top_at": "Γ", "distance_to_the_next_valence_band_eV": 0.0}, "measured": ["Measured on SiO2 (amorphous): electron mass 0.5 m_e (film, tunnelling effective mass, thermally grown thin oxide, Fowler-Nordheim tunnelling)."], "ground_state": {"method": "r²SCAN", "program": "dft", "energy_above_hull_meV_per_atom": 25, "magnetic_order": "none"}, "notes_on_the_results": {"notes": ["The remaining notes are on the crystal's structure and ground state.", "The crystal lies 25 meV per atom above another structure of this formula, a measured one (COD 9005017) in space group P3_221."]}, "run_times": {"this_property": ["r²SCAN single point with band energies, 5 runs (48 atoms, 15 k-points): from 15 s (bands at 19 k-points) to 99 s (bands at 320 k-points) on 16 vCPUs (AMD EPYC), summing to 5.0 min.", "BoltzTraP2, band interpolation and Boltzmann transport (48 atoms, 13 bands, 207 irreducible k-points): 6 s on 4 vCPUs (AMD EPYC).", "Together these used 81 vCPU-minutes."]}}